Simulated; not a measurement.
{"formula": "Rb2TlMnCl6", "space_group": "P-1", "property": "band gap", "method": {"name": "HSE06, without phonons or spin–orbit coupling", "program": "dft", "known_error": "In our tests HSE06 left no gap in two magnets that are measured to have one of about 1 eV or more."}, "notes": ["The calculation keeps the crystal's symmetry, so it could miss a gap that needs orbitals or charges to order, or atoms to pair.", "The remaining notes are on the crystal's structure and ground state.", "r²SCAN+U+rVV10 can choose the wrong magnetic order, or give one to a crystal that really has none."], "caution": "The crystal's structure or ground state is in some doubt; see the notes after the results.", "values": {"band_gap_eV": 0.0, "sizes_of_the_largest_moments_within_atomic_spheres_μB": {"Mn": 4.33}}, "structure": {"cell": {"a": 7.265, "b": 7.399, "c": 12.771, "alpha": 89.22, "beta": 73.78, "gamma": 60.77}, "sites": [["Rb", "2i", 0.2425, 0.375, 0.1195], ["Rb", "2i", 0.2579, 0.8745, 0.6295], ["Tl", "1a", 0, 0, 0], ["Tl", "1g", 0, 0.5, 0.5], ["Mn", "2i", 0.4916, 0.75, 0.2547], ["Cl", "2i", 0.2035, 0.8369, 0.1709], ["Cl", "2i", 0.2155, 0.3468, 0.6505], ["Cl", "2i", 0.2561, 0.1093, 0.3787], ["Cl", "2i", 0.2721, 0.5967, 0.8585], ["Cl", "2i", 0.3075, 0.608, 0.4032], ["Cl", "2i", 0.3341, 0.0994, 0.8802]], "relaxed_in": "r²SCAN+U+rVV10 (U = 1.7 eV on Mn)", "starting_structure": "a calculated one from the Open Quantum Materials Database"}, "ground_state": {"method": "r²SCAN+U+rVV10", "program": "dft", "energy_above_hull_meV_per_atom": 47, "band_gap_eV": 0.0, "band_gap_with_spin_orbit_eV": 0.0, "magnetic_order": "antiferromagnetic", "kind_of_order_is_decided_in_this_method": false}, "notes_on_the_results": {"notes": ["The remaining notes are on the crystal's structure and ground state.", "The crystal's relaxation began in space group R-3 with 10 atoms in the primitive cell, and didn't keep that symmetry.", "The magnetic order is undecided, since the orders that were compared may have ended in different structures or states.", "Against the structure on which the magnetic orders were first compared, the lowest one's relaxation strains the crystal by up to 2.8% and shifts atoms by up to 0.50 Å.", "The ground state's Fermi level lies about 0.7 eV below a gap of about 2.9 eV, with 4 holes between them for every 40 atoms.", "The crystal comes out as a metal with its U, which suits insulators: a U favours moments, and an order of charges or orbitals that would open a gap can be missed."]}, "run_times": {"this_property": ["HSE06 single point with band energies, 2 runs (40 atoms, 9 k-points, bands at 9 k-points, spin-polarised): 3.5 to 5.7 min each on 32 vCPUs (Intel Xeon).", "PBEsol+U single point, 2 runs (40 atoms, 4 k-points, spin-polarised): 22 to 56 s each on 4 vCPUs (Intel Xeon).", "PBEsol+U search for the lowest filling of the orbitals (40 atoms, 4 k-points, spin-polarised, light settings): 61 s on 4 vCPUs (Intel Xeon).", "Together these used 5.1 vCPU-hours."]}}